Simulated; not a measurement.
{"what": "Modifying a surface, as before an etch: added HCl, on bare rutile SnO₂(110)", "coverage": "6 HCl molecules in the cell, which is 4.7 per nm², or 1 for each (1×1) cell of the unreconstructed face", "series": "The coverage changes, through 1, 2, 3, 4, 6 and 9 in the cell.", "method": "Plane-wave PAW DFT in our DFT code, with a smooth cutoff centred on 570 eV, a Γ-centred 2×2 mesh, a dipole correction, and Gaussian smearing of 0.02 eV, extrapolated to zero. Slabs and gases were relaxed in r²SCAN+rVV10. RPBE, rev-vdW-DF2 and HSE06 are single points on the r²SCAN+rVV10 structures and lattice, and of those only rev-vdW-DF2 has dispersion. The cell keeps the untreated lattice, so a modified layer can be strained. Energies have no zero-point, thermal or spin–orbit terms, and none is a barrier. Each slab's energy had a search for lower electronic states, spin-polarised ones included (a lighter one in HSE06). Each gas is the lowest of a few shapes, in each functional's own lowest spin, which needn't be the measured ground state.", "starting_surface": "Sn₄₈O₉₆, over 128.8 Å². The slab was cut from the bulk crystal, with 4 trilayers, of which the lowest 2 are held. Its back is bare and relaxed. Binding on this face changes with the number of layers. On the bare slab, split water is bound about 0.1 eV (6%) more weakly than with five or six.", "search": "Basin hopping with short anneals, on the learned potentials PET-MAD-XS and PET-MAD-S (1.6), which have no spin, tried 17,130 structures, with the added atoms on the surface, in its bonds and beneath it. The lowest structures from other starting surfaces, at a lower coverage (repeated at other sites) and with other added elements were also tried here, first on a learned potential. The surface's own atoms could move, but none was added or lost. A structure didn't count if a molecule had come off (but for a hydride that hydrogen bonds hold), if two like added atoms had bonded, if one lay among the held atoms, or if it stood over 6 Å above the starting top. DFT calculated 16 of them and relaxed 6, with PET-MAD-S choosing the optimiser's steps. The lowest in this cell needn't be the real surface's form, nor one that it can reach.", "known_errors": "This surface's values haven't been checked against measurements. On elemental metals, r²SCAN+rVV10 overbound 14 measured adatoms by a mean 12% of their bonds (0.41 eV), and RPBE erred by 5%. Against nine measured enthalpies of reactions among main-group gases, the bare electronic energies were off by a mean 2% (0.16 eV) in r²SCAN+rVV10, 8% in RPBE, 5% in rev-vdW-DF2 and 2% in HSE06. Against four of tungsten's fluorides, which also lack spin–orbit coupling, r²SCAN+rVV10 overbound by a mean 7% (0.9 eV). Removal energies haven't been checked against measurements, and aren't etch rates. They can jump by several eV between coverages, with how well the hole heals. Of about 1,600 whose remaining atoms another calculation also reached, a fifth were over 10% lower with the rest in its lowest known form. RPBE's removal energies can be far below the others'. In one test each on Si, TiN and HfO₂, relaxing the slabs in RPBE at its own volume raised them by 1, 5 and 19% (up to 0.65 eV), which closed under a fifth of that difference. A second search, twice as hard and from another seed, ended over 0.05 eV a cell above or below the first in 3 of 78 plain overlayers, and in 33 of 76 rebuilt layers. Those 33 differed by a median 3% of the mean reaction energy (0.04 eV), and four by over 10%. On the same structures and one k-point, VASP differed from our DFT code by a mean 0.7% in both 173 reaction energies (0.01 eV) and 100 removal energies (0.03 eV).", "lowest_structure_in_r²SCAN+rVV10": "The added atoms lie on the surface, and break none of its back bonds. Still whole: 0 of the 6 HCl.", "reaction_energies_eV (negative is downhill)": [{"reaction": "HCl(g) → HCl(surface, split or whole)", "mean_from_the_starting_surface": {"r²SCAN+rVV10": -2.15, "RPBE": -1.17, "rev-vdW-DF2": -1.83, "HSE06": -1.81}, "methods_on_its_sign": "they agree", "mean_from_4_to_6_in_the_cell": {"r²SCAN+rVV10": -1.76, "RPBE": -0.73, "rev-vdW-DF2": -1.48, "HSE06": -1.38}}], "taking_off_an_atom": {"about": "The energy to take one atom of the surface into the gas, alone or with ligands from within 5 Å. PET-MAD-S ranked up to 12 unlike atoms that have enough within that reach, mostly with only their own and the nearest others, and DFT relaxed what the easiest of those left behind. That had no further search, so each value is an upper bound on its reaction's energy in this cell. A lone atom was taken from a modified site. Bonds and moves are net changes, since a like atom can drop into the hole. Only these products were tried.", "from_this_surface": [{"leaves_as": "SnCl₄(g)", "its_unpaired_electrons_in_r²SCAN+rVV10": 0, "energy_eV": {"r²SCAN+rVV10": 6.57, "RPBE": 2.17, "rev-vdW-DF2": 5.27, "HSE06": 4.81}, "methods_on_the_sign": "they agree", "bonds_cut": {"Sn–O": 6, "Sn–Cl": 4}, "its_ligands": "It had none of its 4 ligands, and took 4 from other atoms.", "atoms_tried": 2, "largest_move_of_the_rest_Å": 0.86}, {"leaves_as": "H₂O(g)", "its_unpaired_electrons_in_r²SCAN+rVV10": 0, "energy_eV": {"r²SCAN+rVV10": 1.94, "RPBE": 0.92, "rev-vdW-DF2": 1.62, "HSE06": 1.6}, "methods_on_the_sign": "they agree", "bonds_cut": {"Sn–O": 2, "O–H": 1}, "net_bonds_gained_by_the_rest": {"Sn–Cl": 1}, "its_ligands": "It had 1 of its 2 ligands, and took 1 from other atoms.", "atoms_tried": 6, "largest_move_of_the_rest_Å": 3.01}]}, "the_modified_layer": {"about": "All in r²SCAN+rVV10, as means over each group. For the surface's own atoms, two numbers are the values before and after the modification. Bonds are judged by distance. A back bond joins two of the starting surface's atoms, other than H and terminal groups, and counts as broken once it's 25% longer or another atom has gone into it. ICOHP (more negative for a stronger covalent bond, and not a bond energy) and the bond order ICOBI come from our DFT code's own, still provisional projection, and compare only between bonds of the same elements. Bader's charges are left out where their basins are in doubt. Löwdin's depend on the projection, and show only trends.", "added_atoms": [{"atoms": "6 Cl, bonded to 1 Sn", "height_over_those_Å": 2.38, "Bader_charge_e": -0.6, "Löwdin_charge_e": -0.33, "Cl–Sn": {"length_Å": 2.397, "ICOHP_eV": -5.0, "ICOBI": 0.66}}, {"atoms": "6 H, bonded to 1 O", "height_over_those_Å": 0.56, "Bader_charge_e": 0.63, "Löwdin_charge_e": 0.4, "H–O": {"length_Å": 0.987, "ICOHP_eV": -8.9, "ICOBI": 0.73}}], "lowest_and_highest_added_atom_over_the_starting_top_Å": [0.53, 0.97], "mean_distance_to_the_nearest_like_added_atom_Å": {"H": 3.35, "Cl": 3.24}, "the_surface's_atoms": [{"atoms": "6 O, bonded to 1 H of the added atoms", "rise_Å": -0.03, "Bader_charge_e": [-1.22, -1.26], "change_of_Löwdin_charge_e": 0.1, "back_bonds_an_atom": {"before": 2.0, "kept": 2.0}, "kept_back_bonds": {"to": "Sn", "length_Å": [1.978, 2.101], "ICOHP_eV": [-6.07, -4.21], "ICOBI": [0.688, 0.453]}}, {"atoms": "6 Sn, bonded to 1 Cl of the added atoms", "rise_Å": 0.17, "Bader_charge_e": [2.53, 2.53], "change_of_Löwdin_charge_e": -0.14, "back_bonds_an_atom": {"before": 5.0, "kept": 5.0}, "kept_back_bonds": {"to": "O", "length_Å": [2.035, 2.076], "ICOHP_eV": [-5.0, -4.49], "ICOBI": [0.572, 0.475]}}], "broken_back_bonds_in_the_cell": 0}, "levels_eV": {"about": "The edges are the highest filled and lowest empty levels on the mesh, from the vacuum over the top face. The whole slab's are often states of its untreated back, so the upper half's take only levels with a third or more of their weight above about the starting slab's middle, and can jump by 1 eV or more as a level crosses that share. They are a thin slab's, which may be surface states, and aren't the bulk's ionisation energy or electron affinity.", "edges": {"r²SCAN+rVV10": {"before": {"whole_slab": [-7.85, -6.41], "upper_half": [-7.85, -6.41]}, "after": {"whole_slab": [-6.97, -6.31], "upper_half": [-6.97, -5.58]}}, "HSE06": {"before": {"whole_slab": [-8.66, -6.23], "upper_half": [-8.66, -6.23]}, "after": {"whole_slab": [-7.6, -6.1], "upper_half": [-7.6, -5.34]}}}, "rise_of_the_vacuum_level_over_the_held_atoms'_potential": {"r²SCAN+rVV10": 0.01, "RPBE": 0.12, "rev-vdW-DF2": 0.0, "HSE06": -0.02}}, "other_structures": {"others_that_r²SCAN+rVV10_relaxed_to_within_0.01_to_0.2_eV_a_cell": 2, "some_with_other_sites_or_bonds (which needn't be the next lowest)": [{"r²SCAN+rVV10_energy_above_this_one_eV_a_cell": 0.85, "added_atoms": "6 H bonded to 1 O; 3 Cl bonded to 1 Sn; 3 Cl bonded to 2 Sn. Broken bonds of the surface's own: 6. New ones: 3."}]}, "structure": {"about": "Relaxed in r²SCAN+rVV10, in Cartesian Å, and without its 102 deepest atoms.", "cell": [[11.709, 0.0, 0.0], [4.018, 10.997, 0.0], [0.0, 0.0, 32.0]], "added": ["Cl 6.14 7.96 15.86", "Cl 9.98 2.47 15.86", "Cl 3.14 6.71 15.85", "Cl 12.19 4.86 15.85", "Cl 6.98 1.21 15.85", "Cl 8.34 10.35 15.85", "H 7.37 6.19 15.42", "H 11.22 0.70 15.42", "H 10.96 6.62 15.41", "H 13.60 8.47 15.41", "H 5.74 2.97 15.41", "H 3.10 1.12 15.41"], "others": ["O 2.64 1.80 14.86", "O 5.27 3.64 14.86", "O 10.50 7.30 14.86", "O 13.13 9.14 14.86", "O 11.68 0.03 14.85", "O 7.84 5.53 14.85", "O 2.75 4.43 13.53", "O 10.62 9.93 13.53", "Sn 3.92 2.76 13.50", "Sn 11.78 8.26 13.50", "Sn 14.41 10.09 13.49", "Sn 1.30 0.92 13.49", "Sn 6.55 4.59 13.49", "Sn 9.17 6.42 13.49", "Sn 9.80 2.73 13.48", "Sn 5.95 8.23 13.48", "Sn 3.30 6.44 13.48", "Sn 12.39 4.61 13.48", "Sn 8.54 10.11 13.48", "Sn 7.14 0.94 13.48", "O 11.88 2.61 13.43", "O 8.03 8.11 13.43", "O 5.35 6.23 13.43", "O 9.20 0.73 13.43", "O 3.90 8.44 13.42", "O 7.74 2.95 13.42", "O 10.30 4.73 13.42", "O 6.46 10.23 13.42", "O 12.95 6.60 13.35", "O 5.08 1.10 13.35", "O 2.60 1.86 12.23", "O 5.22 3.69 12.23", "O 10.47 7.36 12.23", "O 13.08 9.19 12.23", "O 11.69 0.03 12.22", "O 7.84 5.53 12.22", "O 12.41 4.58 11.41", "O 3.32 6.41 11.41", "O 8.56 10.08 11.41", "O 5.95 8.23 11.41", "O 7.16 0.91 11.41", "O 9.80 2.73 11.41"]}, "run_times": ["r²SCAN+rVV10 relaxation of the starting surface in our DFT code, with other functionals' single points (144 atoms): 1,096 s on 16 vCPUs (AMD EPYC).", "r²SCAN+rVV10 relaxations of a gas in our DFT code, with other functionals' single points, 3 runs (2 to 5 atoms): 63 to 800 s each on 8 vCPUs (AMD EPYC).", "relaxations with the treatment undone, on the learned potential PET-MAD-S (1.6): 37 s on 16 vCPUs (AMD EPYC).", "HSE06 single points in our DFT code, from r²SCAN+rVV10's states, 2 runs (144 to 153 atoms): 2,772 to 15,744 s each on 32 vCPUs (AMD EPYC 9755, Intel Xeon).", "basin hopping on the learned potentials PET-MAD-XS and PET-MAD-S (1.6), 2 runs (156 atoms): 5,254 to 5,612 s each on 16 vCPUs (Intel Xeon).", "r²SCAN+rVV10 relaxations of a coverage's candidates in our DFT code, with other functionals' single points (156 atoms): 5,574 s on 16 vCPUs (Intel Xeon).", "relaxations with a learned potential, and not DFT, 3 runs (156 atoms): 1 to 2 s each on one shared H100.", "r²SCAN+rVV10 relaxations of the surfaces that products leave behind, in our DFT code, with other functionals' single points (153 atoms): 3,810 s on 16 vCPUs (Intel Xeon)."]}